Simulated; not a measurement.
{"formula": "MgV2O4", "space_group": "Cm", "property": "effective masses", "method": {"name": "r²SCAN+U without spin–orbit coupling or phonons, as the bare bands' conductivity masses, averaged over each edge's carriers at 300 K", "program": "The DFT code and BoltzTraP2 26.3.1"}, "notes": ["A carrier's mass is the harmonic mean over directions.", "The distance to the next band is the least at one k-point, among the states within 0.1 eV of the edge.", "The moments are held in their order, which a real crystal may have lost at 300 K. Another order, even of nearly the same energy, can halve or double a heavy mass.", "Values are capped at 50 mₑ. A heavier mass is only rough, and the interpolation's noise can make it far too light.", "These masses can depend strongly on the U, and with the same U two codes differed by a quarter in one of our tests. Real carriers in such a crystal may hop as small polarons, which are left out.", "The remaining notes are on the crystal's structure and ground state.", "In our tests on oxides, the gap in r²SCAN with a U missed measured ones by 0.5 eV on average, and was about as often too wide as too narrow.", "r²SCAN+U can choose the wrong magnetic order, or give one to a crystal that really has none.", "With a U, an order of the d orbitals can distort a crystal far more than it really does."], "caution": "Some of these results are doubtful; see the notes after them.", "values": {"electron_mass_mₑ": 21, "electron_masses_by_direction_mₑ": {"along a": 12, "along b": 18, "normal to the ab plane": "over 50"}, "electron_density_of_states_mass_mₑ": 17, "effective_density_of_conduction_states_at_300_K_per_cm3": 1.8e+21, "distance_to_the_next_conduction_band_of_its_spin_eV": 0.01, "hole_mass_mₑ": 6.5, "hole_masses_by_direction_mₑ": {"along a": 3.3, "along b": 6.7, "normal to the ab plane": "over 50"}, "hole_density_of_states_mass_mₑ": 6.0, "effective_density_of_valence_states_at_300_K_per_cm3": 3.7e+20, "distance_to_the_next_valence_band_of_its_spin_eV": 0.15}, "structure": {"cell": {"a": 10.288, "b": 5.924, "c": 5.953, "beta": 124.63}, "sites": [["Mg", "2a", 0, 0, 0], ["Mg", "2a", 0.3761, 0, 0.1272], ["V", "2a", 0.0006, 0, 0.4926], ["V", "2a", 0.6218, 0, 0.8655], ["V", "4b", 0.2474, 0.2461, 0.4946], ["O", "2a", 0.243, 0, 0.2673], ["O", "2a", 0.2435, 0, 0.7252], ["O", "2a", 0.7518, 0, 0.2578], ["O", "2a", 0.7535, 0, 0.73], ["O", "4b", 0.0106, 0.2313, 0.2664], ["O", "4b", 0.4907, 0.2645, 0.7328]], "relaxed_in": "r²SCAN+U (U = 1 eV on V)", "starting_structure": "a calculated one from the Alexandria database"}, "ground_state": {"method": "r²SCAN+U", "program": "dft", "energy_above_hull_meV_per_atom": 38, "magnetic_order": "antiferromagnetic"}, "notes_on_the_results": {"notes": ["Electrons: 11.5 mₑ along a, 17.5 along b and 1500 normal to the ab plane, with a harmonic mean of 20.7. Their density-of-states mass, with all bands and valleys, is 17.1 mₑ. At the edge's own wavevector, the next band of its spin lies 0.04 eV higher. Among the states within 0.1 eV of the edge, that vertical distance falls to about 0.01 eV.", "Holes: 3.27 mₑ along a, 6.73 along b and 260 normal to the ab plane, with a harmonic mean of 6.55. Their density-of-states mass, with all bands and valleys, is 5.99 mₑ. At the edge's own wavevector, the next band of its spin lies 0.18 eV lower. Among the states within 0.1 eV of the edge, that vertical distance falls to about 0.15 eV.", "The gap of these bands, 1.30 eV, is well under HSE06's, 2.72, but HSE06 can overstate the gaps of such compounds, so either may be the nearer.", "The magnetic cell is twice as large as the crystal's primitive cell. That folds the bands, so the next band can be the same one, brought from another wavevector.", "The remaining notes are on the crystal's structure and ground state.", "The crystal's structure is within 0.1 Å of space group R3m.", "The crystal's relaxation began in space group R3m with 14 atoms in the primitive cell, and didn't keep that symmetry.", "The crystal lies 38 meV per atom above another structure of this formula, one from the Materials Project in space group I4_1/a."], "on_the_method": {"known_error": "We have no test on magnets or on bands as narrow as its electrons' and holes', whose masses depend strongly on the functional and the U, and whose real carriers often hop as small polarons."}}, "run_times": {"this_property": ["r²SCAN+U single point with band energies, 4 runs (28 atoms, 200 k-points, spin-polarised): from 52 s (bands at 57 k-points) to 2.9 min (bands at 320 k-points) on 16 vCPUs (AMD EPYC), summing to 8.4 min.", "BoltzTraP2, band interpolation and Boltzmann transport (28 atoms, 16 bands, 315 irreducible k-points): 7 s on 4 vCPUs (Intel Xeon).", "Together these used 2.2 vCPU-hours."]}}